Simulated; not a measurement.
{"series": "an adatom's exchange into the top layer, as the dopant changes (its sublattice: cation sites; crystal: AlN; face: (10-10); cover: none)", "what_changes": "the dopant", "about": "These values are gathered from the members' own records, and the series may have further members that aren't given here. A pair of members is compared in the methods that have both. The methods disagree on it if two put it in opposite orders, each by more than any stated margin, and it's otherwise too close to tell if one is within that margin. Signs are counted likewise. A percentage is null where the mean size is within the margin. Agreement between methods doesn't show that they're right.", "quantities": [{"quantity": "the barrier from the lowest earlier minimum on the surface to the saddle, in eV", "methods_and_checks": ["Plane-wave PAW DFT on slabs in the DFT code, with no zero-point terms. A learned potential proposed the structures, r²SCAN+rVV10 converged them, and any other method is a single point on those. This sort of step hasn't been checked against measurements. Where 17 of our saddles' energies from the gas were set against experiments, mostly for small molecules on silicon and metals, r²SCAN+rVV10 was off by 0.38 eV on average (70% of their mean size), and too low in 16. On the same structures the error was 0.30 eV (55%) in rev-vdW-DF2, 0.28 eV (51%) in RPBE. RPBE has no dispersion term, so can put a state that dispersion binds, as it does a large adsorbed molecule, far too high. The methods' agreement is therefore also counted without it."], "members": [{"member": "Be", "r²SCAN+rVV10": 1.18, "HSE06-D3(BJ)": 1.12, "rev-vdW-DF2": 1.06, "RPBE": 1.04, "ωB97M-V": 1.19}, {"member": "Ga", "r²SCAN+rVV10": 2.41, "HSE06-D3(BJ)": 2.52, "rev-vdW-DF2": 2.42, "RPBE": 2.44, "ωB97M-V": 2.72}, {"member": "Ge", "r²SCAN+rVV10": 2.47, "HSE06-D3(BJ)": 2.51, "rev-vdW-DF2": 2.28, "RPBE": 2.27, "ωB97M-V": 2.64}, {"member": "In", "r²SCAN+rVV10": 2.93, "HSE06-D3(BJ)": 3.02, "rev-vdW-DF2": 2.81, "RPBE": 2.8, "ωB97M-V": 3.11}, {"member": "Mg", "note": "Its own record lists a doubt. ", "r²SCAN+rVV10": 1.66, "HSE06-D3(BJ)": 1.65, "rev-vdW-DF2": 1.63, "RPBE": 1.55, "ωB97M-V": 1.69}, {"member": "Sc", "note": "Its own record lists a doubt. ", "r²SCAN+rVV10": 1.73, "HSE06-D3(BJ)": 1.56, "rev-vdW-DF2": 1.56, "RPBE": 1.54}, {"member": "Si", "r²SCAN+rVV10": 1.59, "HSE06-D3(BJ)": 1.64, "rev-vdW-DF2": 1.52, "RPBE": 1.58}, {"member": "Zn", "r²SCAN+rVV10": 2.25, "HSE06-D3(BJ)": 2.31, "rev-vdW-DF2": 2.26, "RPBE": 2.25, "ωB97M-V": 2.34}], "agreement": {"margin": 0.03, "all methods but RPBE": {"on_each_member's_sign": {"agree": 8, "disagree": 0}, "on_each_pair's_order": {"agree": 23, "disagree": 3, "too_close_to_tell": 2}}, "all methods": {"on_each_member's_sign": {"agree": 8, "disagree": 0}, "on_each_pair's_order": {"agree": 23, "disagree": 3, "too_close_to_tell": 2}}, "HSE06-D3(BJ) against r²SCAN+rVV10": {"on_each_member's_sign": {"agree": 8, "disagree": 0}, "on_each_pair's_order": {"agree": 24, "disagree": 2, "too_close_to_tell": 2}, "mean_difference": 0.0137, "mean_absolute_difference_as_percent_of_the_mean_size": 3.6, "mean_absolute_difference_in_changes_between_members_as_percent_of_their_mean_size": 15.1}, "rev-vdW-DF2 against r²SCAN+rVV10": {"on_each_member's_sign": {"agree": 8, "disagree": 0}, "on_each_pair's_order": {"agree": 25, "disagree": 2, "too_close_to_tell": 1}, "mean_difference": -0.085, "mean_absolute_difference_as_percent_of_the_mean_size": 4.4, "mean_absolute_difference_in_changes_between_members_as_percent_of_their_mean_size": 13.5}, "ωB97M-V against r²SCAN+rVV10": {"on_each_member's_sign": {"agree": 6, "disagree": 0}, "on_each_pair's_order": {"agree": 14, "disagree": 1}, "mean_difference": 0.132, "mean_absolute_difference_as_percent_of_the_mean_size": 6.1, "mean_absolute_difference_in_changes_between_members_as_percent_of_their_mean_size": 17.9}, "RPBE against r²SCAN+rVV10": {"on_each_member's_sign": {"agree": 8, "disagree": 0}, "on_each_pair's_order": {"agree": 23, "disagree": 2, "too_close_to_tell": 3}, "mean_difference": -0.0938, "mean_absolute_difference_as_percent_of_the_mean_size": 5.0, "mean_absolute_difference_in_changes_between_members_as_percent_of_their_mean_size": 15.3}}}, {"quantity": "the largest rise on the whole way from the reactants to the products, any desorption included, in eV", "methods_and_checks": ["Plane-wave PAW DFT on slabs in the DFT code, with no zero-point terms. A learned potential proposed the structures, r²SCAN+rVV10 converged them, and any other method is a single point on those. This sort of step hasn't been checked against measurements. Where 17 of our saddles' energies from the gas were set against experiments, mostly for small molecules on silicon and metals, r²SCAN+rVV10 was off by 0.38 eV on average (70% of their mean size), and too low in 16. On the same structures the error was 0.30 eV (55%) in rev-vdW-DF2, 0.28 eV (51%) in RPBE. RPBE has no dispersion term, so can put a state that dispersion binds, as it does a large adsorbed molecule, far too high. The methods' agreement is therefore also counted without it."], "members": [{"member": "Be", "r²SCAN+rVV10": 1.18, "HSE06-D3(BJ)": 1.12, "rev-vdW-DF2": 1.06, "RPBE": 1.04, "ωB97M-V": 1.19}, {"member": "Ga", "r²SCAN+rVV10": 2.41, "HSE06-D3(BJ)": 2.52, "rev-vdW-DF2": 2.42, "RPBE": 2.44, "ωB97M-V": 2.72}, {"member": "Ge", "r²SCAN+rVV10": 2.47, "HSE06-D3(BJ)": 2.51, "rev-vdW-DF2": 2.28, "RPBE": 2.27, "ωB97M-V": 2.64}, {"member": "In", "r²SCAN+rVV10": 2.93, "HSE06-D3(BJ)": 3.02, "rev-vdW-DF2": 2.81, "RPBE": 2.8, "ωB97M-V": 3.11}, {"member": "Mg", "note": "Its own record lists a doubt. ", "r²SCAN+rVV10": 1.66, "HSE06-D3(BJ)": 1.65, "rev-vdW-DF2": 1.63, "RPBE": 1.55, "ωB97M-V": 1.69}, {"member": "Sc", "note": "Its own record lists a doubt. ", "r²SCAN+rVV10": 1.73, "HSE06-D3(BJ)": 1.56, "rev-vdW-DF2": 1.56, "RPBE": 1.54}, {"member": "Si", "r²SCAN+rVV10": 1.59, "HSE06-D3(BJ)": 1.64, "rev-vdW-DF2": 1.52, "RPBE": 1.58}, {"member": "Zn", "r²SCAN+rVV10": 2.25, "HSE06-D3(BJ)": 2.31, "rev-vdW-DF2": 2.26, "RPBE": 2.25, "ωB97M-V": 2.34}], "agreement": {"margin": 0.03, "all methods but RPBE": {"on_each_member's_sign": {"agree": 8, "disagree": 0}, "on_each_pair's_order": {"agree": 23, "disagree": 3, "too_close_to_tell": 2}}, "all methods": {"on_each_member's_sign": {"agree": 8, "disagree": 0}, "on_each_pair's_order": {"agree": 23, "disagree": 3, "too_close_to_tell": 2}}, "HSE06-D3(BJ) against r²SCAN+rVV10": {"on_each_member's_sign": {"agree": 8, "disagree": 0}, "on_each_pair's_order": {"agree": 24, "disagree": 2, "too_close_to_tell": 2}, "mean_difference": 0.0137, "mean_absolute_difference_as_percent_of_the_mean_size": 3.6, "mean_absolute_difference_in_changes_between_members_as_percent_of_their_mean_size": 15.1}, "rev-vdW-DF2 against r²SCAN+rVV10": {"on_each_member's_sign": {"agree": 8, "disagree": 0}, "on_each_pair's_order": {"agree": 25, "disagree": 2, "too_close_to_tell": 1}, "mean_difference": -0.085, "mean_absolute_difference_as_percent_of_the_mean_size": 4.4, "mean_absolute_difference_in_changes_between_members_as_percent_of_their_mean_size": 13.5}, "ωB97M-V against r²SCAN+rVV10": {"on_each_member's_sign": {"agree": 6, "disagree": 0}, "on_each_pair's_order": {"agree": 14, "disagree": 1}, "mean_difference": 0.132, "mean_absolute_difference_as_percent_of_the_mean_size": 6.1, "mean_absolute_difference_in_changes_between_members_as_percent_of_their_mean_size": 17.9}, "RPBE against r²SCAN+rVV10": {"on_each_member's_sign": {"agree": 8, "disagree": 0}, "on_each_pair's_order": {"agree": 23, "disagree": 2, "too_close_to_tell": 3}, "mean_difference": -0.0938, "mean_absolute_difference_as_percent_of_the_mean_size": 5.0, "mean_absolute_difference_in_changes_between_members_as_percent_of_their_mean_size": 15.3}}}, {"quantity": "the reaction energy, in eV", "methods_and_checks": ["Plane-wave PAW DFT on slabs in the DFT code, with no zero-point terms. A learned potential proposed the structures, r²SCAN+rVV10 converged them, and any other method is a single point on those. This sort of step hasn't been checked against measurements. Where 17 of our saddles' energies from the gas were set against experiments, mostly for small molecules on silicon and metals, r²SCAN+rVV10 was off by 0.38 eV on average (70% of their mean size), and too low in 16. On the same structures the error was 0.30 eV (55%) in rev-vdW-DF2, 0.28 eV (51%) in RPBE. RPBE has no dispersion term, so can put a state that dispersion binds, as it does a large adsorbed molecule, far too high. The methods' agreement is therefore also counted without it."], "members": [{"member": "Be", "r²SCAN+rVV10": -0.52, "HSE06-D3(BJ)": -0.55, "rev-vdW-DF2": -0.76, "RPBE": -0.78, "ωB97M-V": -0.74}, {"member": "Ga", "r²SCAN+rVV10": 1.51, "HSE06-D3(BJ)": 1.55, "rev-vdW-DF2": 1.53, "RPBE": 1.58, "ωB97M-V": 1.56}, {"member": "Ge", "r²SCAN+rVV10": 1.31, "HSE06-D3(BJ)": 1.22, "rev-vdW-DF2": 1.16, "RPBE": 1.22, "ωB97M-V": 1.07}, {"member": "In", "r²SCAN+rVV10": 2.21, "HSE06-D3(BJ)": 2.28, "rev-vdW-DF2": 2.17, "RPBE": 2.25, "ωB97M-V": 2.23}, {"member": "Mg", "note": "Its own record lists a doubt. ", "r²SCAN+rVV10": 0.43, "HSE06-D3(BJ)": 0.46, "rev-vdW-DF2": 0.48, "RPBE": 0.41, "ωB97M-V": 0.45}, {"member": "Sc", "note": "Its own record lists a doubt. ", "r²SCAN+rVV10": -0.42, "HSE06-D3(BJ)": -0.56, "rev-vdW-DF2": -0.44, "RPBE": -0.43}, {"member": "Si", "r²SCAN+rVV10": 0.05, "HSE06-D3(BJ)": 0.12, "rev-vdW-DF2": 0.07, "RPBE": 0.15}, {"member": "Zn", "r²SCAN+rVV10": 1.57, "HSE06-D3(BJ)": 1.58, "rev-vdW-DF2": 1.61, "RPBE": 1.63, "ωB97M-V": 1.58}], "agreement": {"margin": 0.03, "all methods but RPBE": {"on_each_member's_sign": {"agree": 8, "disagree": 0}, "on_each_pair's_order": {"agree": 26, "disagree": 0, "too_close_to_tell": 2}}, "all methods": {"on_each_member's_sign": {"agree": 8, "disagree": 0}, "on_each_pair's_order": {"agree": 26, "disagree": 0, "too_close_to_tell": 2}}, "HSE06-D3(BJ) against r²SCAN+rVV10": {"on_each_member's_sign": {"agree": 8, "disagree": 0}, "on_each_pair's_order": {"agree": 26, "disagree": 0, "too_close_to_tell": 2}, "mean_difference": -0.005, "mean_absolute_difference_as_percent_of_the_mean_size": 6.0, "mean_absolute_difference_in_changes_between_members_as_percent_of_their_mean_size": 7.3}, "rev-vdW-DF2 against r²SCAN+rVV10": {"on_each_member's_sign": {"agree": 8, "disagree": 0}, "on_each_pair's_order": {"agree": 28, "disagree": 0}, "mean_difference": -0.04, "mean_absolute_difference_as_percent_of_the_mean_size": 7.2, "mean_absolute_difference_in_changes_between_members_as_percent_of_their_mean_size": 9.3}, "ωB97M-V against r²SCAN+rVV10": {"on_each_member's_sign": {"agree": 6, "disagree": 0}, "on_each_pair's_order": {"agree": 14, "disagree": 0, "too_close_to_tell": 1}, "mean_difference": -0.06, "mean_absolute_difference_as_percent_of_the_mean_size": 7.4, "mean_absolute_difference_in_changes_between_members_as_percent_of_their_mean_size": 12.6}, "RPBE against r²SCAN+rVV10": {"on_each_member's_sign": {"agree": 8, "disagree": 0}, "on_each_pair's_order": {"agree": 28, "disagree": 0}, "mean_difference": -0.0138, "mean_absolute_difference_as_percent_of_the_mean_size": 8.1, "mean_absolute_difference_in_changes_between_members_as_percent_of_their_mean_size": 10.5}}}]}